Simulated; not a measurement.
{"formula": "Cs3Sn2I2Cl5", "space_group": "I4/mmm", "property": "orbital make-up of the electronic states", "method": {"name": "r²SCAN+rVV10, with Löwdin's projections of the states", "program": "our DFT code", "known_error": "In our tests on 61 crystals, our DFT code and VASP agreed within 0.05 eV on a centre and 1 point on a share nine times in ten, but another choice of orbitals often changes a share by 10 to 60% of itself, and typically moves a centre by 0.1 eV, or by 0.3 for an early metal's d and 0.7 for a metal's p."}, "notes": ["Our DFT code projects the states on free atoms' orbitals, made orthogonal by Löwdin's method, and our own script averages over energy, so counts and shares are approximate.", "A shell's centre is the mean energy of the middle 80% of its filled states, over all its element's atoms, and its marks are the means around their 10% and 90% points. Its count includes its share of the bonds, so a formally empty shell has one too.", "Energies are from the valence-band top, and states are counted down to −17 eV. A shell may have gaps between its marks, so its centre is a mean and needn't be a level. Weight in a distant band can pull a mark far out, and the centre too.", "The shares of the highest filled and the lowest empty state are means over any states that are degenerate with them. Those within 0.3 eV can differ, since a flatter band nearby can outweigh that state.", "The rest of the states lies in shells that aren't named, such as most elements' outer s, or in no orbital, as between the atoms. Most metals' empty p shells aren't projected on, so their neighbours' counts and shares take in part of that weight.", "The empty d shell of Cs isn't projected on, so the other atoms' shares take in part of that weight.", "These states are calculated without spin–orbit coupling, which would split Cs 5p, I 5p and Sn 5p.", "The remaining notes are on the crystal's structure and ground state.", "The gap of a halide in r²SCAN+rVV10 is typically 25 to 35% too narrow, by our tests.", "With spin–orbit coupling a gap in r²SCAN+rVV10 is usually too narrow, so it needn't be nearer the real one than the gap without."], "values": {"filled_shells": {"Cs 5p": {"electrons_per_atom": 6.0, "centre_eV": -8.75, "lower_mark_eV": -8.9, "upper_mark_eV": -8.7}, "Sn 5s": {"electrons_per_atom": 1.9, "centre_eV": -5.8, "lower_mark_eV": -9.5, "upper_mark_eV": -1.1}, "Sn 5p": {"electrons_per_atom": 1.5, "centre_eV": null, "lower_mark_eV": null, "upper_mark_eV": -2.3}, "I 5p": {"electrons_per_atom": 5.6, "centre_eV": -2.3, "lower_mark_eV": -3.4, "upper_mark_eV": -1.7}, "Cl 3p": {"electrons_per_atom": 5.6, "centre_eV": -3.93, "lower_mark_eV": -5.8, "upper_mark_eV": -3.0}}, "shares_within_0.3_eV_of_the_valence_band_top_percent": {"Sn 5s": 36, "Cl 3p": 33, "I 5p": 21, "Sn 5p": 7, "the rest": 3}, "shares_within_0.3_eV_of_the_conduction_band_bottom_percent": {"Sn 5p": 82, "Cl 3p": 2, "I 5p": 1, "the rest": 15}, "shares_of_the_highest_filled_state_percent": {"Sn 5s": 38, "Cl 3p": 37, "I 5p": 20, "Sn 5p": 3, "the rest": 2}, "shares_of_the_lowest_empty_state_percent": {"Sn 5p": 83, "I 5p": 1, "the rest": 15}}, "structure": {"cell": {"a": 5.537, "c": 29.621}, "sites": [["Cs", "2a", 0, 0, 0], ["Cs", "4e", 0, 0, 0.171], ["Sn", "4e", 0, 0, 0.4066], ["I", "4e", 0, 0, 0.3001], ["Cl", "2b", 0, 0, 0.5], ["Cl", "8g", 0, 0.5, 0.0882]], "relaxed_in": "r²SCAN+rVV10", "starting_structure": "a calculated one from the Alexandria database"}, "ground_state": {"method": "r²SCAN+rVV10", "program": "our DFT code", "energy_above_hull_meV_per_atom": 8, "magnetic_order": "none"}, "notes_on_the_results": {"notes": ["Part of Sn 5p lies far down, among the s bands, which pull its lower mark down to −16.2 eV, and can pull its centre too, which comes out at −6.23 eV, so neither is given as a value.", "The highest energy at which Cs 5p holds most of the states is −8.61 eV, with no empty range between that and the next filled states."]}, "run_times": {"this_property": ["Our DFT code, r²SCAN+rVV10 single point with density of states (12 atoms, 5×5×5 k-mesh, 10×10×10 k-mesh for the density of states): 26 s on 16 vCPUs (AMD EPYC)."]}}